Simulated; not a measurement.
{"formula": "HfTaFe", "space_group": "I4mm", "property": "magnetic ground state among collinear orders", "method": {"name": "r²SCAN", "program": "dft", "known_error": "On metals of V to Ni other than oxides and halides in our tests, it told rightly whether a magnet has a net moment or is an antiferromagnet in 82 of 96, made strong magnets' net moments 14% too large on average, and gave moments to 13 of 22 that have no magnetic order. Its competing phases and elements may have used any of our builds. Put on one zero, their energies agreed within 0.13 meV per atom in nine of ten, but about one magnetic run in fifty ended in another state."}, "notes": ["The moments are spins alone, and a site's is that within a sphere whose radius is about 0.4 of its atom's shortest bond.", "The values with spin–orbit coupling rest on a further run, with no atom moved and the spins started along c. All the others leave it out.", "Moments that are too large can reverse the polarisation's sign, as they do in iron.", "r²SCAN puts the magnetic metals Cr, Fe and Co too low in energy beside many of their compounds, so one that has been made can seem unstable, most of all where that element is among its competing phases.", "In our tests r²SCAN made most magnetic metals' net moments too large, a few by over half. A weak moment can be several times too large, and even a large one may not be real."], "caution": "Some of these results are doubtful; see the notes after them.", "structure": {"cell": {"a": 3.137, "c": 10.151}, "sites": [["Hf", "2a", 0, 0, 0], ["Ta", "2a", 0, 0, 0.304], ["Fe", "2a", 0, 0, 0.6647]], "relaxed_in": "r²SCAN", "starting_structure": "a calculated one from the Alexandria database"}, "values": {"magnetic_order": "ferromagnetic", "kind_of_order_is_decided_in_this_method": true, "net_moment_μB_per_formula_unit": 0.85, "magnetisation_T": 0.2, "site_moments_μB": {"Hf": -0.13, "Ta": -0.23, "Fe": 1.57}, "spin_polarisation_at_fermi_level_percent": -11, "with_spin_orbit": {"sizes_of_spin_moments_μB": {"Ta": 0.22, "Fe": 1.57}, "net_spin_moment_μB_per_formula_unit": 0.86}, "without_it_on_the_same_k_points": {"sizes_of_spin_moments_μB": {"Ta": 0.23, "Fe": 1.57}, "net_spin_moment_μB_per_formula_unit": 0.84}, "list_of_orders": [{"order": "parallel spins", "energy_meV_per_magnetic_atom": 0}, {"order": "spins opposed in none of the Fe–Fe pairs at 3.14 Å and half at 5.54 Å", "energy_meV_per_magnetic_atom": 7.0}, {"order": "spins opposed in none of the Fe–Fe pairs at 3.14 Å and all at 5.54 Å", "energy_meV_per_magnetic_atom": 18.8}, {"order": "spins opposed in half of the Fe–Fe pairs at 3.14 Å and half at 5.54 Å", "energy_meV_per_magnetic_atom": 56}, {"order": "spins opposed in all of the Fe–Fe pairs at 3.14 Å and half at 5.54 Å", "energy_meV_per_magnetic_atom": 126}]}, "ground_state": {"method": "r²SCAN", "program": "dft", "energy_above_hull_meV_per_atom": 96}, "notes_on_the_results": {"notes": ["By their coarse meshes of k-points, the list's energies can be several meV off.", "The polarisation is averaged over about 0.1 eV, and is negative since it favours the minority spin.", "This is the lowest state found from 11 collinear starts. The list's distances and energies, per Fe, are from rougher runs with fewer k-points, on the structure relaxed from parallel spins. With the two compared states relaxed and with the full k-points, the best other state of short period (spins opposed in none of the pairs at 3.14 Å and all at 5.54 Å) lies 15.7 meV per Fe higher. An order that turns over less often, as with two layers up and two down, or unevenly, as with one spin in four, lies closer to parallel spins, at +6.5 meV per Fe with the full k-points, but isn't counted as the best other state. The list leaves out further states, from +87 up."]}}